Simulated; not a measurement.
{"formula": "KEuBr3", "space_group": "Cmcm", "property": "a calculation that gave no result", "of": {"calculation": "magnetocrystalline anisotropy", "settings": {"functional": "r2SCAN", "self-consistent": true}}, "method": {"name": "magnetocrystalline anisotropy, for the crystal as relaxed in r²SCAN+rVV10", "program": "dft"}, "notes": ["The remaining notes are on the crystal's structure and ground state.", "r²SCAN can make the volume of a compound of divalent Eu 5% too small.", "r²SCAN puts europium's filled 4f states too high, so the real gap may be much wider than r²SCAN's.", "r²SCAN+rVV10 can choose the wrong magnetic order, or give one to a crystal that really has none."], "caution": "The crystal's structure or ground state is in some doubt; see the notes after the results.", "structure": {"cell": {"a": 4.357, "b": 14.102, "c": 10.982}, "sites": [["K", "4c", 0, 0.2504, 0.25], ["Eu", "4a", 0, 0, 0], ["Br", "4c", 0, 0.9198, 0.25], ["Br", "8f", 0, 0.36, 0.562]], "relaxed_in": "r²SCAN+rVV10", "starting_structure": "a calculated one, made by putting other elements into a structure from the Materials Project or the Crystallography Open Database and relaxing it with the learned potential PET-OMat"}, "ground_state": {"method": "r²SCAN+rVV10", "program": "dft", "energy_above_hull_meV_per_atom": 25, "magnetic_order": "ferromagnetic", "kind_of_order_is_decided_in_this_method": false}, "notes_on_the_results": {"notes": ["The anisotropy is not settled, since the spins' response to spin–orbit coupling comes out unstable. An unstable response may be the method's fault, or the calculated collinear order may be no minimum.", "The remaining notes are on the crystal's structure and ground state.", "Learned potentials relaxed some other structures of this formula and put them higher, and DFT didn't calculate them, so one may still be lower.", "The magnetic order is undecided, since the lowest states are too close to rank with confidence.", "The gap depends on the order: in r²SCAN+rVV10 and on the same k-points, another state, with opposed spins and no net moment, has a gap that is 0.11 eV wider."]}, "run_times": {"this_calculation": ["r²SCAN single point with force-theorem magnetic anisotropy, stopped by an error, 3 runs (10 atoms, 48 k-points, spin-polarised): 22 to 58 s each on 16 vCPUs, summing to 2.0 min."]}}